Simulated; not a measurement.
{"formula": "TlIF4", "space_group": "C2/c", "property": "band gap", "method": {"name": "HSE06, without phonons or spin–orbit coupling, but for the values that name the coupling", "program": "dft"}, "notes": ["HSE06's band edges were sought on its k-mesh, at points where the ground state's bands lie at or near their edges, and where its own levels pointed to a narrower gap. So a place that symmetry doesn't fix is usually taken from those bands, and is only rough.", "The change that spin–orbit coupling makes to the gap is from HSE06 made self-consistent with it.", "Coordinates of k are in the reciprocal axes of the conventional cell."], "caution": "The crystal's structure or ground state is in some doubt; see the notes after the results.", "values": {"band_gap_eV": 4.27, "gap_type": "indirect", "valence_top_at": "near k = (0.07, 0.48, −0.01)", "conduction_bottom_at": "Γ", "least_direct_gap_eV": 4.36, "least_direct_gap_at": "near k = (0, 0.5, 0)", "band_gap_with_spin_orbit_eV": 4.19, "least_direct_gap_with_spin_orbit_eV": 4.29}, "structure": {"cell": {"a": 13.175, "b": 4.484, "c": 9.19, "beta": 103.6}, "sites": [["Tl", "4e", 0, 0.0911, 0.25], ["I", "4c", 0.25, 0.25, 0], ["F", "8f", 0.131, 0.0203, 0.0557], ["F", "8f", 0.1404, 0.4523, 0.8353]], "relaxed_in": "r²SCAN", "starting_structure": "a calculated one from the Alexandria database"}, "ground_state": {"method": "r²SCAN", "program": "dft", "energy_above_hull_meV_per_atom": 66, "band_gap_eV": 3.32, "band_gap_with_spin_orbit_eV": 3.24, "magnetic_order": "none"}, "notes_on_the_results": {"notes": ["The remaining notes are on the crystal's structure and ground state.", "The crystal's relaxation moved far from the starting structure."], "on_the_method": {"known_error": "In our tests on ten ionic halides to which it gave 4 to 6 eV, HSE06 was 1.1 to 2.6 eV narrower than the measured band gap."}}, "run_times": {"this_property": ["HSE06 single point with band energies, 2 runs (12 atoms): 15 s (16 k-points, bands at 1 k-point) and 22 s (24 k-points, bands at 7 k-points) on 16 vCPUs (Intel Xeon).", "HSE06+SOC single point with band energies (12 atoms, 16 k-points, bands at 1 k-point): 79 s on 16 vCPUs (Intel Xeon).", "Together these used 31 vCPU-minutes."]}}